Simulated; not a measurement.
{"formula": "NbFePd4", "space_group": "Pmmm", "property": "magnetic ground state among collinear orders", "method": {"name": "r²SCAN", "program": "dft", "known_error": "On metals of V to Ni other than oxides and halides in our tests, it told rightly whether a magnet has a net moment or is an antiferromagnet in 82 of 96, made strong magnets' net moments 14% too large on average, and gave moments to 13 of 22 that have no magnetic order. Its competing phases and elements may have used any of our builds. Put on one zero, their energies agreed within 0.13 meV per atom in nine of ten, but about one magnetic run in fifty ended in another state."}, "notes": ["The moments are spins alone, and a site's is that within a sphere whose radius is about 0.4 of its atom's shortest bond.", "A label such as Pd1 counts that element's sites, in the structure's order.", "r²SCAN puts the magnetic metals Cr, Fe and Co too low in energy beside many of their compounds, so one that has been made can seem unstable, most of all where that element is among its competing phases.", "Plain r²SCAN's moments in the antiferromagnetic metals that we tested were about right where the measured ones are large, but 1 to 2 μB too high where those are about 2 μB or less. Plain r²SCAN also gives moments, small or large, to many metals that have no magnetic order."], "caution": "Some of these results are doubtful; see the notes after them.", "values": {"magnetic_order": "antiferromagnetic", "kind_of_order_is_decided_in_this_method": true, "net_moment_μB_per_formula_unit": 0.0, "site_moments_μB": {"Fe": [3.42, -3.42], "Pd1": [0.19, -0.19], "Pd2": [0.03, -0.03]}, "list_of_orders": [{"order": "the ground state's order (spins opposed in none of the Fe–Fe pairs at 2.80 Å, none at 3.86 Å and all at 8.29 Å)", "energy_meV_per_magnetic_atom": -8.4}, {"order": "spins opposed in none of the Fe–Fe pairs at 2.80 Å, none at 3.86 Å and half at 8.29 Å", "energy_meV_per_magnetic_atom": -5.3}, {"order": "parallel spins", "energy_meV_per_magnetic_atom": 0}, {"order": "spins opposed in half of the Fe–Fe pairs at 2.80 Å, none at 3.86 Å and none at 8.29 Å", "energy_meV_per_magnetic_atom": 109}, {"order": "spins opposed in all of the Fe–Fe pairs at 2.80 Å, none at 3.86 Å and all at 8.29 Å", "energy_meV_per_magnetic_atom": 174}]}, "structure": {"cell": {"a": 2.8, "b": 3.86, "c": 8.285}, "sites": [["Nb", "1a", 0, 0, 0], ["Fe", "1h", 0.5, 0.5, 0.5], ["Pd", "2q", 0, 0, 0.3382], ["Pd", "2t", 0.5, 0.5, 0.1694]], "relaxed_in": "r²SCAN", "starting_structure": "a calculated one from the Open Quantum Materials Database"}, "ground_state": {"method": "r²SCAN", "program": "dft", "energy_above_hull_meV_per_atom": 62}, "notes_on_the_results": {"notes": ["By their coarse meshes of k-points, the list's energies can be several meV off.", "Spins are parallel out to 8.21 Å, and opposed in all of the Fe–Fe pairs at 8.29 Å and in none at 8.40 Å. The spins form alternating (001) layers, 8.3 Å apart.", "This is the lowest state found from 12 collinear starts. The list's distances and energies, per Fe, are from rougher runs with fewer k-points, on the structure relaxed from parallel spins. With the full k-points, and relaxed only where that promised a gain, this state lies 5.8 meV per Fe below parallel spins. Relaxing this order promised next to no gain, so its structure is the one to which the parallel start relaxed. The list leaves out further states, from +128 up."]}}